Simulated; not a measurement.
{"formula": "Rb2CdZn2O4", "space_group": "C2/m", "property": "orbital make-up of the electronic states", "method": {"name": "r²SCAN, with Löwdin's projections of the states", "program": "our DFT code", "known_error": "In our tests on 61 crystals, our DFT code and VASP agreed within 0.05 eV on a centre and 1 point on a share nine times in ten, but another choice of orbitals often changes a share by 10 to 60% of itself, and typically moves a centre by 0.1 eV, or by 0.3 for an early metal's d and 0.7 for a metal's p."}, "notes": ["Our DFT code projects the states on free atoms' orbitals, made orthogonal by Löwdin's method, and our own script averages over energy, so counts and shares are approximate.", "A shell's centre is the mean energy of the middle 80% of its filled states, over all its element's atoms, and its marks are the means around their 10% and 90% points. Its count includes its share of the bonds, so a formally empty shell has one too.", "What a shell has below the lowest energy that is counted, as in the 2s bands of N, O and F, is left out, so its count can be short.", "In our tests against measurement (in arXiv:1505.05245 and arXiv:2007.11150), r²SCAN put the d states of Zn and Cd 1.6 to 3.2 eV too high.", "Energies are from the valence-band top, and states are counted down to −12 eV, or −17 for Rb 4p, Cd 4d and Zn 3d. A shell may have gaps between its marks, so its centre is a mean and needn't be a level. Weight in a distant band can pull a mark far out, and the centre too.", "The shares of the highest filled and the lowest empty state are means over any states that are degenerate with them. Those within 0.3 eV can differ, since a flatter band nearby can outweigh that state.", "These states are calculated without spin–orbit coupling, which would split Rb 4p.", "The remaining notes are on the crystal's structure and ground state.", "The gap of an oxide of Zn, Cd, In or tetravalent Sn in r²SCAN is often half the real one."], "caution": "Some of these results are doubtful; see the notes after them.", "structure": {"cell": {"a": 13.864, "b": 3.394, "c": 6.435, "beta": 107.38}, "sites": [["Rb", "4i", 0.1257, 0, 0.5286], ["Cd", "2a", 0, 0, 0], ["Zn", "4i", 0.3276, 0, 1.0019], ["O", "4i", 0.2152, 0, 0.1601], ["O", "4i", 0.464, 0, 0.2006]], "relaxed_in": "r²SCAN", "starting_structure": "a calculated one from the Alexandria database"}, "values": {"filled_shells": {"Rb 4p": {"electrons_per_atom": 6.0, "centre_eV": -10.6, "lower_mark_eV": -11.1, "upper_mark_eV": -10.1}, "Cd 4d": {"electrons_per_atom": 9.9, "centre_eV": -7.26, "lower_mark_eV": -7.5, "upper_mark_eV": -6.2}, "Zn 3d": {"electrons_per_atom": 9.9, "centre_eV": -5.22, "lower_mark_eV": -5.9, "upper_mark_eV": -3.0}, "O 2p": {"electrons_per_atom": 5.3, "centre_eV": -2.23, "lower_mark_eV": -5.3, "upper_mark_eV": -0.7}}, "shares_within_0.3_eV_of_the_valence_band_top_percent": {"O 2p": 86, "Cd 4d": 8, "Zn 3d": 4, "the rest": 3}, "shares_within_0.3_eV_of_the_conduction_band_bottom_percent": {"O 2p": 18, "Cd 4d": 1, "Zn 3d": 1, "the rest": 80}, "shares_of_the_highest_filled_state_percent": {"O 2p": 86, "Cd 4d": 8, "Zn 3d": 5, "the rest": 1}, "shares_of_the_lowest_empty_state_percent": {"O 2p": 14, "Cd 4d": 1, "Zn 3d": 1, "the rest": 84}}, "ground_state": {"method": "r²SCAN", "program": "our DFT code", "energy_above_hull_meV_per_atom": 13, "magnetic_order": "none"}, "notes_on_the_results": {"notes": ["The highest energy at which Rb 4p holds most of the states is −9.89 eV, and the next band begins 2.25 eV above that.", "The rest of the states lies in shells that aren't named, such as most elements' outer s, or in no orbital, as between the atoms. At the conduction-band bottom it is so large that the named shells are a poor description. Most metals' empty p shells aren't projected on, so their neighbours' counts and shares take in part of that weight."]}, "run_times": {"this_property": ["Our DFT code, r²SCAN single point with density of states (9 atoms, 256 k-points, 2,601-point k-mesh for the density of states): 48 s on 16 vCPUs (Intel Xeon)."]}}